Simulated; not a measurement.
{"material": "amorphous Si₁O₀.₈N₀.₈ on InP", "family": "amorphous insulators on silicon, germanium and other cubic channels", "design": {"channel": "InP", "host": "Si", "guest": null, "share": 0.3, "nitrogen": 0.5}, "what": "one periodic stack of amorphous Si₁O₀.₈N₀.₈ and InP(001), with two interfaces", "formula": "In48N58O59P40Si67", "method": "A stack is periodic, with two abrupt interfaces on InP(001), and has no native oxide, interlayer, hydrogen or fixed charge. Both of the channel's faces end in In. The insulator has just enough extra anions to take the electrons of the faces' cut bonds. The insulator was melted and quenched between the faces by the learned potential PET-MAD, with every mass set to 25 u, under restraints that keep the channel whole, its back bonds free of anions, the anions apart and the film unpolarised. Then r²SCAN relaxed it for up to about eight steps at one k-point, with the channel's inner planes held, and lined up the two sides by the potentials at their atoms. The insulator's edges are medians over 5 cells of the glass alone, which PET-MAD quenched and r²SCAN relaxed. They are from PBE0 with 1/ε∞ of exact exchange, in one snapshot of PET-MAD's zero-point and 300 K vibrations. The channel's edges are HSE06's at r²SCAN's lattice, with the valence edge raised as spin–orbit coupling raises r²SCAN's. The code is our DFT code, but for the channel's lattice and spin–orbit shift and the glass's ε∞, which are VASP's.", "check_against_measurements": {"summary": "This method failed its check, against internal photoemission from one group on 12 channels and photoemission from seven groups on silicon. Between channels, a change in the insulator's conduction edge over the channel's valence edge was 0.68 eV off (root mean square), where 0.5 was allowed and predicting no change gives 0.70. A change of insulator was 0.69 eV off for electrons, against 0.64, and 0.87 for holes, against 0.92. Without silica, both were about twice as far off as predicting no change. Against internal photoemission, the conduction edges of insulators other than silica lay 0.5 eV too low on silicon, on average, and 0.5 eV too high on germanium. Barriers for holes were 0.7 eV too high on average, and Al₂O₃'s and HfO₂'s on silicon 0.9 to 2.3 eV too high. Nine of the alloy channels weren't compared, SiGe among them. The channel's gap, which the barrier for electrons subtracts, is unchecked, as are the density, the permittivity and the bonds.", "properties": {}}, "caveats": ["The potential feels no long-range field, and it sets where the ions near the interface end up, and so the interface's dipole. Melting eight pairs again in r²SCAN moved their mean barriers by up to 0.7 eV, and the standard errors leave that out.", "A stack has a gap if r²SCAN gives it over 0.3 eV at its one k-point. The others are averaged in, and the mean is unsound if they are the majority.", "By our own rule, a cell is partly crystallised if its cations' strongest Bragg peak is over half a perfect crystal's. Glassy ones have 0.15 to 0.4 of it, and some lie between.", "The hybrid's gaps of these glasses can miss those of real films by about 2 eV either way. Silica's is 9.9 eV against a measured 8.9 (Afanas'ev and Stesmans, 2000)."], "this_stack": {"electron_barrier_ev": null, "hole_barrier_ev": null, "r2scan_gap_at_one_k_point_ev": 0.095}, "mean_of_all_stacks": {"electron_barrier_ev": null, "hole_barrier_ev": null, "percent_with_a_gap": 20.0}, "partly_crystallised": false, "strongest_bragg_peak_of_the_cations": 0.141, "mean_atom_of_the_channel_faces": {"bonds_to_insulator_anions": 2.0, "bonds_to_insulator_cations": 0.312, "bonds_along_the_face": 0.125, "share_with_under_four_bonds": 0.125}, "largest_force_left_ev_angstrom": 0.07, "quench_ps": 13.8, "structure_from_learned_potential": {"lattice_angstrom": [[11.81, 0.0, 0.0], [0.0, 11.81, 0.0], [0.0, 0.0, 34.589]], "sites_fractional": [["In", 0.0119, 0.0159, 0.4386], ["In", 0.299, 0.2842, 0.4236], ["In", 0.0185, 0.5057, 0.4243], ["In", 0.2376, 0.7204, 0.4208], ["In", 0.5146, 0.0204, 0.4289], ["In", 0.7711, 0.2748, 0.4226], ["In", 0.5139, 0.4908, 0.4205], ["In", 0.7555, 0.7363, 0.4287], ["P", 0.1336, 0.3754, 0.3812], ["P", 0.3811, 0.1257, 0.3838], ["P", 0.125, 0.8822, 0.3892], ["P", 0.3934, 0.6363, 0.3808], ["P", 0.639, 0.3784, 0.3753], ["P", 0.891, 0.1298, 0.3891], ["P", 0.6338, 0.8793, 0.3901], ["P", 0.8923, 0.6363, 0.3834], ["In", 0.0052, 0.2543, 0.341], ["In", 0.25, 0.0011, 0.3427], ["In", 0.0091, 0.7631, 0.3407], ["In", 0.2567, 0.5061, 0.3408], ["In", 0.5031, 0.2514, 0.3395], ["In", 0.7579, 0.006, 0.3442], ["In", 0.5121, 0.7642, 0.3405], ["In", 0.7629, 0.513, 0.3396], ["P", 0.125, 0.125, 0.2988], ["P", 0.375, 0.375, 0.2988], ["P", 0.125, 0.625, 0.2988], ["P", 0.375, 0.875, 0.2988], ["P", 0.625, 0.125, 0.2988], ["P", 0.875, 0.375, 0.2988], ["P", 0.625, 0.625, 0.2988], ["P", 0.875, 0.875, 0.2988], ["In", 0.0, 0.0, 0.2561], ["In", 0.25, 0.25, 0.2561], ["In", 0.0, 0.5, 0.2561], ["In", 0.25, 0.75, 0.2561], ["In", 0.5, 0.0, 0.2561], ["In", 0.75, 0.25, 0.2561], ["In", 0.5, 0.5, 0.2561], ["In", 0.75, 0.75, 0.2561], ["P", 0.125, 0.375, 0.2134], ["P", 0.375, 0.125, 0.2134], ["P", 0.125, 0.875, 0.2134], ["P", 0.375, 0.625, 0.2134], ["P", 0.625, 0.375, 0.2134], ["P", 0.875, 0.125, 0.2134], ["P", 0.625, 0.875, 0.2134], ["P", 0.875, 0.625, 0.2134], ["In", 0.0, 0.25, 0.1707], ["In", 0.25, 0.0, 0.1707], ["In", 0.0, 0.75, 0.1707], ["In", 0.25, 0.5, 0.1707], ["In", 0.5, 0.25, 0.1707], ["In", 0.75, 0.0, 0.1707], ["In", 0.5, 0.75, 0.1707], ["In", 0.75, 0.5, 0.1707], ["P", 0.125, 0.125, 0.128], ["P", 0.375, 0.375, 0.128], ["P", 0.125, 0.625, 0.128], ["P", 0.375, 0.875, 0.128], ["P", 0.625, 0.125, 0.128], ["P", 0.875, 0.375, 0.128], ["P", 0.625, 0.625, 0.128], ["P", 0.875, 0.875, 0.128], ["In", 0.9984, 0.001, 0.0845], ["In", 0.2523, 0.2535, 0.0837], ["In", 0.0114, 0.4911, 0.086], ["In", 0.2447, 0.7532, 0.0824], ["In", 0.5024, 0.9936, 0.0849], ["In", 0.7511, 0.247, 0.0848], ["In", 0.5028, 0.4941, 0.0867], ["In", 0.7471, 0.7547, 0.0861], ["P", 0.1352, 0.3832, 0.0391], ["P", 0.374, 0.1159, 0.0455], ["P", 0.1165, 0.8833, 0.0369], ["P", 0.3799, 0.6221, 0.0457], ["P", 0.6125, 0.3575, 0.0436], ["P", 0.8838, 0.1318, 0.0402], ["P", 0.6353, 0.8811, 0.0381], ["P", 0.8832, 0.626, 0.0484], ["In", 0.0324, 0.2405, 0.9941], ["In", 0.2048, 0.0667, 0.0012], ["In", 0.9626, 0.7732, 0.0007], ["In", 0.294, 0.4831, 0.995], ["In", 0.502, 0.2019, 0.9926], ["In", 0.7604, 0.0251, 0.9927], ["In", 0.5284, 0.7202, 0.0057], ["In", 0.7526, 0.4917, 0.0169], ["N", 0.5702, 0.3485, 0.8484], ["Si", 0.753, 0.8302, 0.9233], ["Si", 0.2763, 0.4556, 0.8001], ["O", 0.9514, 0.9352, 0.538], ["O", 0.8941, 0.4841, 0.6364], ["O", 0.7688, 0.4797, 0.832], ["N", 0.8252, 0.7136, 0.6468], ["O", 0.8948, 0.8987, 0.4641], ["Si", 0.6619, 0.0239, 0.6583], ["Si", 0.7967, 0.2149, 0.5858], ["Si", 0.2789, 0.5382, 0.548], ["O", 0.7683, 0.2473, 0.8275], ["N", 0.1811, 0.5749, 0.7819], ["O", 0.5512, 0.3833, 0.9364], ["Si", 0.8483, 0.724, 0.7652], ["N", 0.393, 0.8743, 0.7189], ["O", 0.225, 0.5587, 0.6529], ["N", 0.4142, 0.6682, 0.8939], ["O", 0.6211, 0.1537, 0.4459], ["Si", 0.9172, 0.8404, 0.5064], ["O", 0.8475, 0.2735, 0.629], ["N", 0.8318, 0.347, 0.5679], ["O", 0.113, 0.1243, 0.4709], ["N", 0.1676, 0.1026, 0.828], ["O", 0.6265, 0.5606, 0.8966], ["N", 0.3683, 0.3243, 0.9783], ["Si", 0.1898, 0.0542, 0.6256], ["N", 0.4276, 0.2832, 0.5749], ["Si", 0.1592, 0.2894, 0.639], ["Si", 0.0959, 0.6192, 0.746], ["O", 0.4314, 0.6383, 0.7337], ["Si", 0.7484, 0.7829, 0.684], ["O", 0.6018, 0.2291, 0.7398], ["Si", 0.6223, 0.5007, 0.9396], ["N", 0.0137, 0.4821, 0.5712], ["N", 0.0659, 0.3528, 0.8825], ["Si", 0.3485, 0.1613, 0.564], ["O", 0.5684, 0.0608, 0.6911], ["Si", 0.9293, 0.7622, 0.6154], ["N", 0.7465, 0.9211, 0.6758], ["O", 0.0365, 0.9401, 0.7725], ["Si", 0.5067, 0.2179, 0.8643], ["Si", 0.6641, 0.5876, 0.714], ["O", 0.8719, 0.0714, 0.7988], ["Si", 0.1573, 0.6751, 0.6594], ["N", 0.7346, 0.972, 0.9337], ["O", 0.8025, 0.7606, 0.5154], ["O", 0.1433, 0.161, 0.6615], ["N", 0.4496, 0.0616, 0.5596], ["Si", 0.1784, 0.6903, 0.933], ["O", 0.6771, 0.1657, 0.9657], ["N", 0.1798, 0.5887, 0.8961], ["Si", 0.9138, 0.6848, 0.9257], ["N", 0.7484, 0.6134, 0.7581], ["Si", 0.0583, 0.6183, 0.8126], ["Si", 0.0655, 0.3655, 0.8319], ["Si", 0.4925, 0.7615, 0.7279], ["Si", 0.9497, 0.273, 0.8986], ["O", 0.676, 0.5781, 0.4483], ["O", 0.5186, 0.0399, 0.7634], ["N", 0.3507, 0.4928, 0.8418], ["O", 0.874, 0.1031, 0.5801], ["N", 0.8572, 0.7699, 0.8896], ["N", 0.419, 0.164, 0.8309], ["O", 0.0406, 0.7208, 0.8429], ["N", 0.5024, 0.0571, 0.9471], ["Si", 0.5596, 0.2786, 0.5547], ["N", 0.1697, 0.638, 0.5462], ["Si", 0.8587, 0.4246, 0.9315], ["O", 0.3278, 0.4741, 0.4304], ["O", 0.5775, 0.5404, 0.8055], ["O", 0.4119, 0.8381, 0.5381], ["O", 0.2655, 0.1666, 0.5263], ["O", 0.0655, 0.2754, 0.5281], ["N", 0.9446, 0.5422, 0.9171], ["Si", 0.0843, 0.2319, 0.7031], ["Si", 0.1427, 0.6865, 0.4992], ["N", 0.1139, 0.1531, 0.744], ["Si", 0.9286, 0.9471, 0.8015], ["Si", 0.4347, 0.9324, 0.7654], ["N", 0.744, 0.5739, 0.5864], ["Si", 0.0607, 0.5026, 0.8881], ["N", 0.5782, 0.4703, 0.7226], ["N", 0.413, 0.2284, 0.9047], ["N", 0.7521, 0.4741, 0.9582], ["O", 0.2447, 0.7746, 0.6693], ["O", 0.1083, 0.0042, 0.9019], ["Si", 0.0692, 0.011, 0.7347], ["Si", 0.6333, 0.0836, 0.9282], ["O", 0.9046, 0.8949, 0.6106], ["Si", 0.4861, 0.9595, 0.5277], ["N", 0.1861, 0.3414, 0.8031], ["N", 0.0321, 0.5043, 0.8381], ["N", 0.8184, 0.348, 0.891], ["O", 0.6196, 0.967, 0.5381], ["N", 0.8582, 0.817, 0.8045], ["Si", 0.1272, 0.2048, 0.7929], ["Si", 0.3556, 0.8454, 0.4957], ["O", 0.5341, 0.2304, 0.5116], ["O", 0.7512, 0.3296, 0.6967], ["Si", 0.163, 0.2222, 0.4993], ["N", 0.6068, 0.9875, 0.6178], ["O", 0.0415, 0.7235, 0.9432], ["N", 0.2461, 0.7771, 0.4807], ["Si", 0.4839, 0.4491, 0.8221], ["O", 0.4738, 0.3268, 0.4463], ["O", 0.344, 0.4559, 0.9178], ["N", 0.8258, 0.7508, 0.9598], ["O", 0.7194, 0.5446, 0.6732], ["N", 0.9831, 0.938, 0.8462], ["O", 0.8701, 0.4432, 0.4474], ["Si", 0.6604, 0.3492, 0.7311], ["N", 0.3327, 0.0035, 0.8807], ["O", 0.3798, 0.5251, 0.5814], ["N", 0.93, 0.6965, 0.5701], ["N", 0.4389, 0.9496, 0.4794], ["N", 0.0632, 0.6942, 0.6232], ["Si", 0.7072, 0.5117, 0.7916], ["N", 0.9433, 0.3094, 0.9472], ["N", 0.9503, 0.1512, 0.8709], ["Si", 0.7398, 0.4541, 0.5566], ["Si", 0.9319, 0.3925, 0.6034], ["Si", 0.0583, 0.0522, 0.862], ["O", 0.2225, 0.8165, 0.9209], ["O", 0.9487, 0.0108, 0.7109], ["Si", 0.0514, 0.6197, 0.5777], ["N", 0.2778, 0.0361, 0.9492], ["N", 0.8347, 0.8083, 0.7259], ["N", 0.6169, 0.7227, 0.7015], ["Si", 0.5931, 0.0514, 0.5774], ["Si", 0.6095, 0.0925, 0.7342], ["O", 0.7254, 0.3909, 0.7693], ["O", 0.6169, 0.1443, 0.8851], ["N", 0.4043, 0.4311, 0.7775], ["Si", 0.827, 0.2386, 0.6742], ["O", 0.1698, 0.9415, 0.7145], ["Si", 0.2557, 0.4386, 0.6732], ["O", 0.0228, 0.7512, 0.4981], ["N", 0.995, 0.263, 0.806], ["O", 0.267, 0.1483, 0.6024], ["Si", 0.8118, 0.6494, 0.5462], ["Si", 0.4151, 0.348, 0.9329], ["N", 0.1462, 0.5808, 0.4626], ["Si", 0.9613, 0.9916, 0.5821], ["Si", 0.3857, 0.0875, 0.9205], ["Si", 0.4422, 0.4992, 0.7363], ["N", 0.552, 0.615, 0.9601], ["N", 0.0888, 0.0099, 0.5992], ["N", 0.2316, 0.4048, 0.5586], ["Si", 0.3281, 0.5595, 0.8863], ["N", 0.9803, 0.6502, 0.7709], ["N", 0.2883, 0.3555, 0.6344], ["O", 0.7581, 0.1262, 0.6657], ["N", 0.7833, 0.5333, 0.5172], ["N", 0.657, 0.1865, 0.5754], ["O", 0.6265, 0.7835, 0.9106], ["Si", 0.3433, 0.3899, 0.5903], ["O", 0.3487, 0.4546, 0.7054], ["N", 0.6909, 0.3529, 0.4718], ["Si", 0.5772, 0.2669, 0.4694], ["O", 0.3408, 0.9651, 0.798], ["O", 0.9493, 0.2345, 0.6953], ["O", 0.6117, 0.405, 0.5538], ["N", 0.057, 0.3076, 0.6063], ["Si", 0.7907, 0.5772, 0.6346], ["N", 0.2144, 0.3362, 0.4743], ["O", 0.5164, 0.8188, 0.7707], ["Si", 0.232, 0.9516, 0.9127], ["Si", 0.8218, 0.9545, 0.7158], ["Si", 0.2531, 0.4744, 0.4696], ["Si", 0.7557, 0.4809, 0.4717], ["Si", 0.3211, 0.0614, 0.8344], ["Si", 0.5439, 0.6699, 0.9114], ["Si", 0.8877, 0.1837, 0.8258], ["Si", 0.9305, 0.805, 0.8497], ["O", 0.0972, 0.6479, 0.7023], ["Si", 0.0967, 0.3657, 0.562], ["O", 0.2301, 0.6364, 0.9716], ["N", 0.1407, 0.3552, 0.6864], ["O", 0.3304, 0.5346, 0.5041], ["O", 0.7374, 0.0379, 0.7411], ["Si", 0.7261, 0.3588, 0.8523], ["O", 0.2785, 0.9832, 0.6524], ["Si", 0.2776, 0.8957, 0.689]]}, "structure_after_r2scan": {"lattice_angstrom": [[11.81, 0.0, 0.0], [0.0, 11.81, 0.0], [0.0, 0.0, 34.589]], "sites_fractional": [["In", 0.008, 0.0112, 0.4385], ["In", 0.2943, 0.2831, 0.4235], ["In", 0.0143, 0.5046, 0.4246], ["In", 0.2328, 0.7154, 0.4214], ["In", 0.5126, 0.0194, 0.429], ["In", 0.7663, 0.2744, 0.4221], ["In", 0.513, 0.489, 0.4215], ["In", 0.7619, 0.7458, 0.4332], ["P", 0.1327, 0.3768, 0.3812], ["P", 0.3786, 0.1248, 0.3838], ["P", 0.124, 0.8803, 0.3898], ["P", 0.3929, 0.636, 0.382], ["P", 0.6373, 0.3797, 0.3748], ["P", 0.8888, 0.1288, 0.3896], ["P", 0.635, 0.878, 0.3911], ["P", 0.8892, 0.6394, 0.3851], ["In", 0.0046, 0.2534, 0.3413], ["In", 0.2493, 0.9995, 0.3427], ["In", 0.0075, 0.7616, 0.3411], ["In", 0.2574, 0.507, 0.341], ["In", 0.5018, 0.2502, 0.3399], ["In", 0.7565, 0.0047, 0.3446], ["In", 0.5122, 0.764, 0.3412], ["In", 0.7639, 0.5147, 0.3403], ["P", 0.125, 0.125, 0.2988], ["P", 0.375, 0.375, 0.2988], ["P", 0.125, 0.625, 0.2988], ["P", 0.375, 0.875, 0.2988], ["P", 0.625, 0.125, 0.2988], ["P", 0.875, 0.375, 0.2988], ["P", 0.625, 0.625, 0.2988], ["P", 0.875, 0.875, 0.2988], ["In", 0.0, 0.0, 0.2561], ["In", 0.25, 0.25, 0.2561], ["In", 0.0, 0.5, 0.2561], ["In", 0.25, 0.75, 0.2561], ["In", 0.5, 0.0, 0.2561], ["In", 0.75, 0.25, 0.2561], ["In", 0.5, 0.5, 0.2561], ["In", 0.75, 0.75, 0.2561], ["P", 0.125, 0.375, 0.2134], ["P", 0.375, 0.125, 0.2134], ["P", 0.125, 0.875, 0.2134], ["P", 0.375, 0.625, 0.2134], ["P", 0.625, 0.375, 0.2134], ["P", 0.875, 0.125, 0.2134], ["P", 0.625, 0.875, 0.2134], ["P", 0.875, 0.625, 0.2134], ["In", 0.0, 0.25, 0.1707], ["In", 0.25, 0.0, 0.1707], ["In", 0.0, 0.75, 0.1707], ["In", 0.25, 0.5, 0.1707], ["In", 0.5, 0.25, 0.1707], ["In", 0.75, 0.0, 0.1707], ["In", 0.5, 0.75, 0.1707], ["In", 0.75, 0.5, 0.1707], ["P", 0.125, 0.125, 0.128], ["P", 0.375, 0.375, 0.128], ["P", 0.125, 0.625, 0.128], ["P", 0.375, 0.875, 0.128], ["P", 0.625, 0.125, 0.128], ["P", 0.875, 0.375, 0.128], ["P", 0.625, 0.625, 0.128], ["P", 0.875, 0.875, 0.128], ["In", 0.9974, 0.0006, 0.0842], ["In", 0.2515, 0.253, 0.0837], ["In", 0.011, 0.4906, 0.086], ["In", 0.2443, 0.7524, 0.0827], ["In", 0.5035, 0.9916, 0.0849], ["In", 0.7508, 0.2469, 0.0846], ["In", 0.5018, 0.4947, 0.0867], ["In", 0.7475, 0.753, 0.0858], ["P", 0.1309, 0.3786, 0.0385], ["P", 0.3715, 0.1127, 0.0458], ["P", 0.1105, 0.8767, 0.0367], ["P", 0.3729, 0.6164, 0.0453], ["P", 0.6068, 0.3526, 0.0435], ["P", 0.8785, 0.1263, 0.0389], ["P", 0.6308, 0.8745, 0.0372], ["P", 0.8792, 0.6199, 0.0477], ["In", 0.0229, 0.2373, 0.994], ["In", 0.2028, 0.056, 0.0029], ["In", 0.9541, 0.7657, 1.0], ["In", 0.2889, 0.4764, 0.9944], ["In", 0.4966, 0.2005, 0.993], ["In", 0.752, 0.0151, 0.9924], ["In", 0.522, 0.7116, 0.0055], ["In", 0.7453, 0.488, 0.0164], ["N", 0.5571, 0.3356, 0.8473], ["Si", 0.74, 0.8175, 0.9234], ["Si", 0.2623, 0.4452, 0.7992], ["O", 0.9382, 0.9319, 0.5366], ["O", 0.8842, 0.4781, 0.6369], ["O", 0.7551, 0.4665, 0.8308], ["N", 0.8141, 0.7089, 0.6464], ["O", 0.8846, 0.8866, 0.4629], ["Si", 0.651, 0.0159, 0.657], ["Si", 0.7878, 0.2106, 0.5856], ["Si", 0.2705, 0.5367, 0.5493], ["O", 0.7551, 0.2341, 0.8267], ["N", 0.166, 0.5643, 0.7819], ["O", 0.5381, 0.3704, 0.9359], ["Si", 0.8336, 0.7138, 0.7651], ["N", 0.378, 0.8657, 0.7189], ["O", 0.2066, 0.55, 0.6521], ["N", 0.3998, 0.6554, 0.8945], ["O", 0.6194, 0.1517, 0.4464], ["Si", 0.9087, 0.8329, 0.5065], ["O", 0.8396, 0.2662, 0.6289], ["N", 0.8228, 0.3426, 0.5682], ["O", 0.1054, 0.1244, 0.4705], ["N", 0.1531, 0.091, 0.8279], ["O", 0.6117, 0.5479, 0.8965], ["N", 0.357, 0.3141, 0.9783], ["Si", 0.1784, 0.0472, 0.6248], ["N", 0.4182, 0.2809, 0.5751], ["Si", 0.1514, 0.2796, 0.6384], ["Si", 0.0824, 0.611, 0.7457], ["O", 0.4215, 0.6319, 0.7357], ["Si", 0.7354, 0.7759, 0.6837], ["O", 0.5841, 0.2218, 0.7361], ["Si", 0.6093, 0.4882, 0.9396], ["N", 0.0028, 0.4803, 0.5712], ["N", 0.0531, 0.3393, 0.882], ["Si", 0.339, 0.1591, 0.5646], ["O", 0.554, 0.049, 0.6892], ["Si", 0.918, 0.7598, 0.6153], ["N", 0.7342, 0.914, 0.6757], ["O", 0.0261, 0.9264, 0.7721], ["Si", 0.4957, 0.2069, 0.864], ["Si", 0.6502, 0.5803, 0.7135], ["O", 0.8617, 0.0573, 0.7983], ["Si", 0.1438, 0.6684, 0.6595], ["N", 0.7205, 0.9598, 0.9337], ["O", 0.7931, 0.7526, 0.5135], ["O", 0.1295, 0.1507, 0.6604], ["N", 0.4413, 0.061, 0.5594], ["Si", 0.1654, 0.6777, 0.9323], ["O", 0.665, 0.1541, 0.9653], ["N", 0.1663, 0.5761, 0.8956], ["Si", 0.9007, 0.6725, 0.9256], ["N", 0.7331, 0.6033, 0.7579], ["Si", 0.0423, 0.6051, 0.8121], ["Si", 0.0527, 0.3523, 0.8315], ["Si", 0.4807, 0.7549, 0.7279], ["Si", 0.9361, 0.2606, 0.8979], ["O", 0.6775, 0.5817, 0.4481], ["O", 0.4988, 0.0375, 0.7618], ["N", 0.3373, 0.4812, 0.8412], ["O", 0.8648, 0.0989, 0.5791], ["N", 0.843, 0.7582, 0.8897], ["N", 0.4012, 0.1548, 0.8321], ["O", 0.0244, 0.7057, 0.843], ["N", 0.4883, 0.0515, 0.9463], ["Si", 0.55, 0.276, 0.5546], ["N", 0.1608, 0.6356, 0.5467], ["Si", 0.8446, 0.413, 0.9307], ["O", 0.3276, 0.475, 0.4325], ["O", 0.563, 0.5289, 0.8054], ["O", 0.3997, 0.8407, 0.538], ["O", 0.2559, 0.164, 0.527], ["O", 0.0572, 0.2758, 0.5276], ["N", 0.9311, 0.53, 0.9166], ["Si", 0.0714, 0.2215, 0.7025], ["Si", 0.1364, 0.6834, 0.4997], ["N", 0.1013, 0.1414, 0.7434], ["Si", 0.9192, 0.9333, 0.8015], ["Si", 0.4208, 0.9256, 0.7646], ["N", 0.7374, 0.569, 0.5861], ["Si", 0.0469, 0.4898, 0.8876], ["N", 0.563, 0.463, 0.7207], ["N", 0.3999, 0.216, 0.904], ["N", 0.7394, 0.4629, 0.958], ["O", 0.2349, 0.7649, 0.6687], ["O", 0.0949, 0.9974, 0.9027], ["Si", 0.0552, 0.9998, 0.7344], ["Si", 0.6214, 0.0713, 0.9279], ["O", 0.895, 0.8926, 0.6102], ["Si", 0.4759, 0.9597, 0.5271], ["N", 0.1724, 0.33, 0.8022], ["N", 0.0185, 0.4906, 0.8376], ["N", 0.8044, 0.3357, 0.8904], ["O", 0.6099, 0.9668, 0.5362], ["N", 0.8457, 0.8057, 0.8046], ["Si", 0.1138, 0.1933, 0.7923], ["Si", 0.3449, 0.8466, 0.4954], ["O", 0.5254, 0.2311, 0.511], ["O", 0.7392, 0.3238, 0.6957], ["Si", 0.1556, 0.2213, 0.4995], ["N", 0.6037, 0.9788, 0.6155], ["O", 0.0287, 0.711, 0.9429], ["N", 0.2374, 0.7752, 0.4807], ["Si", 0.4695, 0.4371, 0.8212], ["O", 0.4692, 0.3198, 0.4438], ["O", 0.3305, 0.4427, 0.9168], ["N", 0.8138, 0.7395, 0.96], ["O", 0.709, 0.5394, 0.6731], ["N", 0.9734, 0.9242, 0.8463], ["O", 0.8661, 0.4392, 0.4473], ["Si", 0.6445, 0.3415, 0.7291], ["N", 0.3162, 0.9937, 0.8805], ["O", 0.3709, 0.5227, 0.5828], ["N", 0.9199, 0.6962, 0.5694], ["N", 0.4304, 0.9486, 0.4786], ["N", 0.0508, 0.6914, 0.6232], ["Si", 0.692, 0.5002, 0.7909], ["N", 0.9292, 0.2976, 0.9465], ["N", 0.9353, 0.1384, 0.8704], ["Si", 0.7316, 0.4491, 0.5564], ["Si", 0.9231, 0.3881, 0.6035], ["Si", 0.0446, 0.0407, 0.862], ["O", 0.2075, 0.8049, 0.9198], ["O", 0.9332, 0.0017, 0.7117], ["Si", 0.0409, 0.6178, 0.5778], ["N", 0.2676, 0.0197, 0.9498], ["N", 0.8185, 0.8, 0.7263], ["N", 0.6033, 0.7153, 0.7008], ["Si", 0.5858, 0.0484, 0.5766], ["Si", 0.5924, 0.0847, 0.7323], ["O", 0.7068, 0.3796, 0.7682], ["O", 0.6037, 0.1323, 0.8847], ["N", 0.3908, 0.4213, 0.7767], ["Si", 0.8148, 0.2313, 0.6738], ["O", 0.1535, 0.9313, 0.7124], ["Si", 0.2406, 0.4318, 0.6732], ["O", 0.0151, 0.7462, 0.4977], ["N", 0.9815, 0.2501, 0.8055], ["O", 0.2564, 0.1453, 0.6031], ["Si", 0.803, 0.6437, 0.5462], ["Si", 0.4017, 0.3366, 0.9327], ["N", 0.1417, 0.578, 0.463], ["Si", 0.9516, 0.9874, 0.5811], ["Si", 0.3713, 0.0755, 0.9198], ["Si", 0.4285, 0.4926, 0.736], ["N", 0.5373, 0.6015, 0.9601], ["N", 0.0817, 0.0041, 0.596], ["N", 0.2226, 0.4036, 0.5593], ["Si", 0.3139, 0.5469, 0.8855], ["N", 0.9652, 0.6384, 0.7702], ["N", 0.2792, 0.3498, 0.6349], ["O", 0.7438, 0.1206, 0.665], ["N", 0.7768, 0.5282, 0.5173], ["N", 0.6478, 0.1837, 0.575], ["O", 0.613, 0.7702, 0.9116], ["Si", 0.3341, 0.3874, 0.5911], ["O", 0.3306, 0.4554, 0.7058], ["N", 0.6817, 0.3552, 0.4702], ["Si", 0.5714, 0.2652, 0.469], ["O", 0.3281, 0.9557, 0.798], ["O", 0.9363, 0.2248, 0.6953], ["O", 0.6031, 0.4021, 0.5535], ["N", 0.049, 0.3053, 0.6061], ["Si", 0.7816, 0.5719, 0.6347], ["N", 0.2105, 0.3338, 0.4744], ["O", 0.5068, 0.8159, 0.77], ["Si", 0.2169, 0.9395, 0.9125], ["Si", 0.8058, 0.9463, 0.7164], ["Si", 0.2493, 0.4723, 0.4708], ["Si", 0.7513, 0.4803, 0.4713], ["Si", 0.3037, 0.0494, 0.8341], ["Si", 0.5304, 0.6569, 0.9116], ["Si", 0.8746, 0.1703, 0.8251], ["Si", 0.9165, 0.7926, 0.8497], ["O", 0.0821, 0.6444, 0.7022], ["Si", 0.0875, 0.3648, 0.562], ["O", 0.2182, 0.6263, 0.9711], ["N", 0.1298, 0.3435, 0.686], ["O", 0.3236, 0.5337, 0.5057], ["O", 0.72, 0.0314, 0.7407], ["Si", 0.7136, 0.346, 0.8513], ["O", 0.2663, 0.9741, 0.6513], ["Si", 0.2642, 0.8869, 0.6881]]}, "definitions": "The barrier for holes is the channel's valence edge less the insulator's, and that for electrons is the insulator's conduction edge less the channel's. By our own rule, the glass's valence edge passes over one filled level for every 20 anions, which in oxides usually puts it 0.2 to 0.7 eV under the highest, and with nitrogen can put it further. Its conduction edge passes over up to as many empty levels that are spread over fewer than ten atoms.", "notes_on_the_results": {"why_null": "Most of this design's stacks have no gap, so charge can cross their interfaces and pin the line-up. The mean barriers are left null, as are those of each stack with no gap."}, "run_times": ["r²SCAN and HSE06 on the channel's crystal in our DFT code (8 atoms): 28 s on 16 vCPUs (AMD EPYC).", "melt, quench and vibrations of the glass with PET-MAD, 6 runs (125 atoms): 1,807 to 3,124 s each on 4 vCPUs (AMD EPYC).", "r²SCAN relaxation of the glass in our DFT code, 5 runs (125 atoms): 89 to 434 s each on 16 vCPUs (AMD EPYC).", "levels of the glass in our DFT code, once with HSE06 and twice with dielectric-dependent PBE0, 5 runs (125 atoms): 281 to 481 s each on 16 vCPUs (AMD EPYC, Intel Xeon).", "r²SCAN relaxation of the glass in our DFT code, with no result: 279 s on 16 vCPUs (AMD EPYC).", "melt and quench of the insulator on the channel with PET-MAD, 10 runs (272 atoms): 718 to 1,257 s each on 16 vCPUs (Intel Xeon).", "r²SCAN relaxation of the stack in our DFT code, 10 runs (272 atoms): 244 to 571 s each on 16 vCPUs (AMD EPYC, Intel Xeon)."]}